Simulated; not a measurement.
{"formula": "NaAsSe2", "space_group": "Pbca", "property": "the band gap in the modified Becke–Johnson potential, a semilocal stand-in for a hybrid", "method": {"name": "the mBJ potential, starting from the crystal as relaxed in r²SCAN+rVV10", "program": "VASP 6.6.1", "run_in": "mBJ", "in_general": "Tran and Blaha's potential (2009) is made for gaps. It is self-consistent on the ground state's structure and magnetic order, without spin–orbit coupling. In our tests against measured gaps, it erred by 0.2 eV without bias for 29 common s–p semiconductors, where r²SCAN was 0.55 too low. mBJ averaged 0.7 too low for wide-gap insulators, 0.4 for empty d shells and 1.3 for copper(I). Open d shells can be far off. VASP gives the potential and its levels, and our own scripts find the band edges.", "caveats": ["The authors of mBJ fitted its two parameters to the measured band gaps of 23 solids, and this crystal may have been among them."]}, "structure": {"cell": {"a": 5.81, "b": 24.042, "c": 11.817}, "sites": [["Na", "8c", 0.2171, 0.2509, 0.1239], ["Na", "8c", 0.2384, 0.4985, 0.6248], ["As", "8c", 0.2083, 0.6089, 0.8548], ["As", "8c", 0.242, 0.142, 0.3547], ["Se", "8c", 0.1643, 0.1253, 0.1518], ["Se", "8c", 0.2168, 0.238, 0.3737], ["Se", "8c", 0.2147, 0.1249, 0.6517], ["Se", "8c", 0.2384, 0.513, 0.8745]], "relaxed_in": "r²SCAN+rVV10", "starting_structure": "a measured one from the Crystallography Open Database"}, "values": {"band_gap_in_mBJ_in_eV": 1.46, "excess_of_the_least_direct_gap_over_the_band_gap_in_mBJ_in_eV": 0}, "notes_on_the_results": {"notes": ["Band gap in mBJ, by VASP, on the structure that r²SCAN+rVV10 gave: 1.46 eV, direct, at Γ.", "The potential's strength c, which follows from the cell's mean of |∇ρ|/ρ, is 1.27. Becke and Johnson's own potential has c = 1.", "Band gap in r²SCAN+rVV10 itself, by our DFT code in the ground state: 1.26 eV, direct, at Γ."]}, "run_times": {"this_calculation": ["VASP, mBJ ground state and band-edge search (64 atoms, 8 k-points): 35 min on 60 vCPUs (Intel Xeon)."]}}